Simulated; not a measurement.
{"formula": "SrCaZnSb2", "space_group": "Cmc2_1", "property": "surface energy and band edges", "of": {"face": "(0 0 1)", "terminations": ["half a plane of Ca, with Zn at 1.15 Å beneath it as cut", "half a plane of Ca, with SrSb at 1.59 Å beneath it as cut"]}, "method": {"name": "r²SCAN+rVV10 on a slab", "program": "dft"}, "notes": ["The cut leaves half of one plane on each side, and a face that ends in a whole plane can have very different values.", "The slab's two sides differ, so its energy and stress are their means, and any pair of numbers is in the order of the terminations.", "The slab is bare and stoichiometric. A learned potential (PET-OMat) chose its cut.", "The values leave out spin–orbit coupling.", "The remaining notes are on the crystal's structure and ground state.", "With spin–orbit coupling a gap in r²SCAN+rVV10 is usually too narrow, so it needn't be nearer the real one than the gap without."], "caution": "Some of these results are doubtful; see the notes after them.", "structure": {"cell": {"a": 4.585, "b": 17.621, "c": 7.234}, "sites": [["Sr", "4a", 0, 0.202, 0], ["Ca", "4a", 0, 0.0168, 0.282], ["Zn", "4a", 0, 0.41, 0.1233], ["Sb", "4a", 0, 0.1629, 0.5261], ["Sb", "4a", 0, 0.4365, 0.5027]], "relaxed_in": "r²SCAN+rVV10", "starting_structure": "a calculated one from the Open Quantum Materials Database", "slab": {"atoms": 60, "thickness_A": 21.7, "surface_cell": {"a": 9.1, "b": 9.17, "gamma": 75.4}}}, "values": {"mean_surface_energy_J_per_m2": null, "ionisation_energy_eV": null, "electron_affinity_eV": null}, "ground_state": {"method": "r²SCAN+rVV10", "program": "dft", "energy_above_hull_meV_per_atom": 0, "magnetic_order": "none"}, "notes_on_the_results": {"notes": ["As cut, the slab seems to have an electric field inside, from a polar cut or from charge that passes between its sides, and it wasn't relaxed. Another termination of this face needn't have one. Such a field tilts a slab's levels, and makes its energy depend on its thickness. So its figures are unreliable, and none is given as a value.", "The cut breaks 7.4 Ca–Sb (3.12 to 3.67 Å), 5.0 Sr–Sb (3.50 to 3.87 Å) and 2.5 Zn–Sb (2.78 Å) bonds per nm², besides 5.0 Ca–Zn (3.18 to 3.61 Å), 2.5 Ca–Ca (3.67 Å) and 1.2 Sr–Ca (3.85 Å) contacts, for the two new faces together.", "The remaining notes are on the crystal's structure and ground state.", "In r²SCAN+rVV10, a gap as narrow as this crystal's is often half the real one, or less."], "on_the_method": {"known_error": "None applies, since it gives no value."}}, "run_times": {"this_property": ["The learned potential PET-OMat, first guess at the structure, which DFT may not use (10 atoms): 9 s on 4 vCPUs (AMD EPYC).", "The learned potential PET-OMat, screening and relaxations of candidate slabs, 4 runs (at most 128 atoms): from 29 s (1 face) to 4.7 min (13 faces) on 16 vCPUs, summing to 7.2 min.", "r²SCAN+rVV10 single point, 19 runs: from 15 s (20 atoms, 80 k-points) to 7.5 min (80 atoms, 30 k-points, cell with vacuum) on 16 vCPUs (AMD EPYC), summing to 32 min.", "r²SCAN+rVV10 single point, 5 runs: from 21 s (10 atoms, 140 k-points) to 41 s (10 atoms, 147 k-points) on 4 vCPUs (AMD EPYC), summing to 2.2 min.", "r²SCAN+rVV10 relaxation in a fixed cell, 4 runs (cell with vacuum): from 19 s (20 atoms, 20 k-points, 4 steps) to 3.0 min (80 atoms, 8 k-points, 5 steps) on 16 vCPUs (AMD EPYC), summing to 4.6 min.", "r²SCAN+rVV10 single point with band energies, 2 runs (cell with vacuum): 53 s (30 atoms, 28 k-points, bands at 22 k-points) and 4.4 min (80 atoms, 8 k-points, bands at 14 k-points) on 16 vCPUs (AMD EPYC).", "r²SCAN+rVV10 single point with band energies, 2 runs (10 atoms, bands at 1 k-point): 9 s (48 k-points) and 12 s (80 k-points) on 4 vCPUs (AMD EPYC).", "HSE06 single point with band energies (10 atoms, 48 k-points, bands at 1 k-point): 26 s on 16 vCPUs (AMD EPYC).", "HSE06 single point, 2 runs (cell with vacuum): 43 s (20 atoms, 12 k-points) and 2.2 min (50 atoms, 3 k-points) on 16 vCPUs (AMD EPYC).", "Together these used 14 vCPU-hours.", "These runs were for 6 cuts of its faces together."]}}